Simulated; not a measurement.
{"formula": "Pd3P2S8", "space_group": "P-3m1", "property": "point defect", "of": {"defect": "interstitial S"}, "method": {"name": "r²SCAN+rVV10 supercell at one k-point, searched from several starting structures in PBEsol, corrected for its size, and set against HSE06's band edges", "program": "VASP 6.6.1, with our DFT code for the band edges and the permittivity, and pydefect 0.10.1 for the correction", "known_error": "This sort of defect wasn't checked systematically, but donors' levels deeper than 0.1 eV were 0.4 eV from measured ones on average, and anion vacancies' 0.6 eV; formation energies were 0.5 eV off for Schottky and Frenkel pairs, nearly all in halides, and a like calculation of neutral oxygen vacancies was 0.8 eV off."}, "notes": ["Charges from +2 to −2 were calculated, in a supercell of 52 atoms whose images lie 10.0 Å apart. There, at one mean-value k-point, away from Γ, VASP relaxed 17 defect structures with PBEsol, and then, with r²SCAN+rVV10, the best at each charge that the defect held. A relaxation stops, often at its first step in the second functional, once it is predicted to gain under 4 meV more in the first or 8 meV in the second, and that gain is counted. One that runs out of steps may have up to 50 meV left. The size correction (after Kumagai and Oba) uses a static permittivity of 6.9 to 8.1 by axis.", "The remaining notes are on the crystal's structure and ground state.", "The gap in r²SCAN+rVV10 is typically 20 to 30% too narrow, by our tests."], "caution": "Some of these results are doubtful; see the notes after them.", "values": {"host_band_gap_eV": 2.6, "stable_charges": [2, 1, 0, -1], "transition_levels": [{"charges": "+2/+1", "above_valence_band_eV": 0.45, "below_conduction_band_eV": 2.14}, {"charges": "+1/0", "above_valence_band_eV": 0.7, "below_conduction_band_eV": 1.9}, {"charges": "0/-1", "above_valence_band_eV": 2.07, "below_conduction_band_eV": 0.53}], "formation_energy_with_fermi_level_at_valence_band_top_eV": {"+2": 0.32, "+1": 0.78, "0": 1.48, "-1": 3.54}, "formation_energy_with_fermi_level_in_mid_gap_eV": 1.48, "growth_for_these_energies": {"favours_the_defect": "most", "chemical_potentials_from_elements_at_0_K_eV": {"S": 0.0}, "in_equilibrium_with": ["elemental S"]}, "opposite_growth": {"chemical_potentials_from_elements_at_0_K_eV": {"S": -0.18}, "in_equilibrium_with": ["solid PdPS from the Materials Project", "solid PdS from the Materials Project"], "adds_to_formation_energy_eV": 0.18}, "unpaired_electrons": {"+2": 0, "+1": 1, "0": 0, "-1": 1}, "capture_of_a_carrier": {"charge_before": 1, "captures": "electron", "zero_phonon_line_eV": 1.9, "relaxation_energy_eV": 0.74, "mean_phonon_energy_meV": 13, "huang_rhys_factor": 58.3, "classical_barrier_to_nonradiative_capture_eV": 0.46, "emission_peak_if_radiative_eV": 1.16, "emission_width_at_300_K_eV": 0.46}}, "structure": {"cell": {"a": 6.882, "c": 7.242}, "sites": [["Pd", "3e", 0.5, 0, 0], ["P", "2d", "1/3", "2/3", 0.3333], ["S", "2d", "1/3", "2/3", 0.5972], ["S", "6i", 0.1794, 0.8206, 0.1872]], "relaxed_in": "r²SCAN+rVV10", "starting_structure": "a measured one from the Crystallography Open Database"}, "ground_state": {"method": "r²SCAN+rVV10", "program": "our DFT code", "energy_above_hull_meV_per_atom": 0, "magnetic_order": "none"}, "notes_on_the_results": {"notes": ["Aligned by the mean electrostatic potential, HSE06's valence-band top lies 0.57 eV below r²SCAN+rVV10's, and its conduction-band bottom 0.36 eV above r²SCAN+rVV10's, whose gap is 1.67 eV with the supercell's settings. Unless it is said below, a deep level stays put while those edges move, so its depth changes by that edge's shift.", "At a charge of −1, with one unpaired electron and 59% of the atoms' spin on two Pd, it has 1 S at 1.95 Å. At a charge of 0, it has 1 P at 2.12 Å and 1 S at 2.13 Å, and one S atom has moved 0.9 Å away from it. At a charge of +1, with one unpaired electron and 55% of the atoms' spin on one S and one Pd, it has 1 S at 1.98 Å, and one S atom has moved 0.9 Å away from it. At a charge of +2, it has 1 S at 1.98 Å, and one S atom has moved 0.8 Å away from it.", "At a charge of +1 the defect can capture an electron from the conduction-band bottom, which frees 1.90 eV. The atoms then move, by 10.0 amu^½ Å in mass-weighted distance, and give 0.74 eV to phonons, so the emission peaks at 1.16 eV. Of that relaxation, 0.03 eV is the correction for the cell's size, mostly for the ions' polarisation beyond it. The motion and its forces are only those within the cell. By the forces that set off that motion, the phonons' mean energy is 13 meV, and so the Huang–Rhys factor is 58. That makes the band 0.23 eV wide at half its height in the cold, and 0.46 eV at 300 K. The two states' parabolas cross 0.46 eV up, which is the classical barrier to capture without light. Any error in HSE06's gap passes into these energies. Stiff modes rule the phonons' mean energy, so the Huang–Rhys factor is a lower bound. In our tests in GaN, this method's emission peaks were 0.15 to 0.9 eV too low.", "Not every starting structure settled in the search for a distortion that traps a hole at a charge of −2, so a lower state at a charge of −1 may have been missed.", "These further numbers aren't settled. At a charge of −1 the search for a trapped hole found one that is bound by 1.68 eV, but its level reached the gap's other edge, where this method can't follow it. The distortion that traps the hole costs 0.65 eV, so that its light would peak at 0.27 eV.", "These numbers aren't settled, and are only for information. With the Fermi level at the valence-band top, the formation energy came out at 6.32 eV at a charge of −2.", "The level (+2/+1) lies inside r²SCAN's own valence band, and would leave the gap if it moved with that edge to HSE06's. Each charge's spin was chosen in PBEsol, at a k-point that splits degenerate levels, so a higher one may be the true one. Only its likeliest places were calculated, so a lower one may have been missed. Only the nearest neighbours are listed, so longer bonds may be left out. In such a compound of Pd, HSE06's gap may be too wide as well as too narrow, and the levels' depths err with it. The edges' error also passes into the formation energies of charged states, and of those with a shallow or localised carrier."]}, "run_times": {"this_property": ["Our DFT code, r²SCAN single point, 2 runs (13 atoms): 10 s (48 k-points) and 12 s (144 k-points) on 4 vCPUs (AMD EPYC).", "Our DFT code, r²SCAN single point with band energies, 3 runs (13 atoms): from 9 s (48 k-points, bands at 19 k-points) to 13 s (48 k-points, bands at 40 k-points) on 4 vCPUs (AMD EPYC), summing to 33 s.", "Our DFT code, HSE06 single point (13 atoms, 48 k-points): 34 s on 16 vCPUs (AMD EPYC).", "Our DFT code, r²SCAN DFPT Γ-point phonons, permittivity and Born charges with their ground state (13 atoms, 4×4×4 k-mesh, further k-points of its own for the field's response): 40 s on 16 vCPUs (AMD EPYC).", "pydefect, finite-size charge corrections, 23 runs: 2 to 3 s each on 4 vCPUs, summing to 52 s.", "Its runs, timed or not, include those on the perfect crystal, and any on an element, but not those behind its hull of competing phases."]}}